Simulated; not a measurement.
{"formula": "HfPd6Cu", "space_group": "P4/mmm", "property": "optical response and colour of a metal", "method": {"name": "r²SCAN", "program": "dft", "known_error": "In our tests on 21 metals, its reflectance near 633 nm missed the measured one by 4 percentage points in the median, but by 19 to 28 in copper, TiN and AuAl₂, and in an earlier test by 38 in VN."}, "notes": ["The spectrum is that of independent particles, without local fields or spin–orbit coupling. The free electrons' damping isn't calculated, but taken as 0.1 eV. The transitions between bands are smeared by 0.1 eV, and their lifetimes, which would smooth peaks and dips, are left out.", "A reflectance is a flat surface's at normal incidence, and the colour is that of its mirror reflection in daylight. They and ε are means over polarisations. The film is free-standing and has that mean ε, and the sunlight is AM1.5G. The sphere is far smaller than the wavelength, and a value for a range is a mean over photon energy. The dip is the lowest clear local minimum from 390 to 750 nm, and its place is only rough.", "The lowest plasmon is taken as the first energy at which ε₁ rises through zero with an ε₂ under 2, or under 5 if that zero is sharp. The strongest peak of energy loss can lie far higher. Over 8 eV ε₁ often grazes zero, so the plasmon can be many eV wide, and another zero could have counted. Its energy hasn't been tested against measurement."], "values": {"unscreened_plasma_energy_of_free_electrons_eV": 4.58, "least_unscreened_plasma_energy_over_polarisations_eV": 4.24, "polarisation_of_plasmon_and_onset": "across c", "lowest_plasmon_eV": 9.47, "interband_onset_eV": null, "reflectance_percent": {"450 nm": 59, "550 nm": 55, "633 nm": 48, "650 nm": 48}, "permittivity_at_633_nm": {"ε1": 8.6, "ε2": 19}, "dip_in_reflectance": {"wavelength_nm": 690, "reflectance_percent": 47}, "interband_ε2": {"0.5 eV": 47, "0.75 eV": 41, "1 eV": 44, "1.25 eV": 23, "1.5 eV": 17, "2 eV": 20, "3 eV": 19, "5 eV": 7.1}, "colour_CIELAB": {"L*": 78, "a*": -2, "b*": -5, "C*": 5}, "sunlight_absorbed_by_an_opaque_piece_percent": 41, "daylight_through_a_10_nm_film_percent": 18, "width_of_hyperbolic_range_eV": 0.0, "absorption_of_a_small_sphere_in_water_um2_per_um3": {"400 to 700 nm": 11, "700 to 1350 nm": 6.2}, "mean_interband_ε2_from_800_to_2500_nm": 34}, "structure": {"cell": {"a": 5.553, "c": 3.903}, "sites": [["Hf", "1a", 0, 0, 0], ["Pd", "2f", 0, 0.5, 0], ["Pd", "4k", 0.2535, 0.2535, 0.5], ["Cu", "1c", 0.5, 0.5, 0]], "relaxed_in": "r²SCAN", "starting_structure": "a calculated one from the Alexandria database"}, "ground_state": {"method": "r²SCAN", "program": "dft", "energy_above_hull_meV_per_atom": 26, "magnetic_order": "none"}, "notes_on_the_results": {"notes": ["The free electrons' plasma energy is 4.58 eV (4.7 across c and 4.2 along c). The plasmon is given for light polarised across c, where the crystal conducts best. That polarisation's ε₁ first rises through zero at 1.56 eV, but with an ε₂ of 17 that is too damped to count as a plasmon. The lowest zero that is sharp, or has little loss, is the plasmon at 9.47 eV.", "Up to 8 eV, the mean ε₂ of the transitions between bands has a local peak of 26 at 2.3 eV. For light polarised across c, the ε₂ of the transitions between bands is already over 1 at 0.3 eV, the lowest energy that is looked at, so no onset is given. A clear window, in which it stays under 1 just above the plasmon, is looked for only where the plasmon lies under 5 eV.", "At 633 nm, depending on the polarisation, it reflects 49% across c and 47% along c, a contrast of 2 points.", "Between 0.5 and 5 eV, a small sphere of it in water absorbs with its most prominent peak at 1.61 eV, where its cross-section for each volume is 9.7 μm² per μm³ and ε is −0.21 + 16i for the polarisation that absorbs most. By 5 eV that cross-section has risen further, to 75. The sphere's plasmon needs ε₁ near −3.5 and a small ε₂.", "From 2.48 eV to 2.72 eV, ε₁ is negative for one polarisation and positive for another, and that is the widest of several such stretches. But to count as hyperbolic it has to be larger in size than ε₂ in both, and no such range is 0.05 eV wide. Within that stretch it comes nearest at 2.60 eV, where ε is −2.4 + 24i across c and 2.4 + 25i along c."]}, "run_times": {"this_property": ["r²SCAN single point with independent-particle optics (8 atoms, 504 k-points, 252-point k-mesh for the optics, 151 bands, k·p interpolation between the k-points): 71 s on 4 vCPUs (AMD EPYC)."]}}